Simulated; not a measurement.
{"formula": "HfGeO4", "space_group": "I4_1/a", "property": "relaxed structure and ground state", "method": {"name": "r²SCANh", "program": "dft", "in_general": "The crystal is relaxed with density functional theory in a plane-wave PAW code, using r²SCANh, a hybrid of r²SCAN with a tenth of exact exchange, with spin. DFT starts from a learned potential's guess (PET-MAD or PET-OMat) where that lies near the starting structure, and from the starting structure too where the guess goes far. A few collinear magnetic orders are tried wherever a moment survives, and the relaxation keeps the starting symmetry unless such an order lowers it. All this is at 0 K, for perfectly ordered crystals, without zero-point energy, spin–orbit coupling, a Hubbard U or long-range dispersion forces. Here r²SCAN relaxes each crystal first and searches its magnetic orders. r²SCANh then relaxes it again on a coarser k-mesh, and its energy is corrected to the usual mesh by the change that r²SCAN shows between the two. That leaves an error of about 2 meV per atom in an insulator, and up to 20 in a metal. Where both functionals give a crystal no moments and a gap of over 0.15 eV, and r²SCAN shows that the coarser mesh displaces its structure, that is corrected in the same way."}, "structure": {"origin_choice": 2, "cell": {"a": 4.844, "c": 10.491}, "sites": [["Hf", "4a", 0, 0.25, 0.125], ["Ge", "4b", 0, 0.25, 0.625], ["O", "16f", 0.1718, 0.0179, 0.2933]], "relaxed_in": "r²SCANh", "starting_structure": "a measured one from the Crystallography Open Database", "before_relaxation": {"space_group": "I4_1/a", "origin_choice": 2, "cell": {"a": 4.862, "c": 10.497}, "sites": [["Hf", "4a", 0, 0.25, 0.125], ["Ge", "4b", 0, 0.25, 0.625], ["O", "16f", 0.1739, 0.0178, 0.2919]]}}, "values": {"volume_Å3_per_atom": 10.26, "density_g_per_cm3": 8.5, "formation_energy_eV_per_atom": -2.854, "band_gap_eV": 6.03, "least_direct_gap_eV": 6.18, "magnetic_order": "none"}, "measured": ["Measured at an unlisted temperature: a = 4.862 Å and c = 10.497 Å (Ennaciri et al., Journal of the Less Common Metals, 1986; COD 1001684). The relaxed volume is 0.8% smaller. In the measured cell, the relaxed fractional coordinates put every atom within 0.02 Å of its measured place."], "notes_on_the_results": {"notes": ["Relaxed HfGeO₄: space group I4_1/a, 12 atoms in the primitive cell, 10.26 Å³ per atom, 8.50 g/cm³", "Neighbours: Hf has 8 O (4 at 2.13 and 4 at 2.25 Å) [HfO₈ triangular dodecahedron]. Ge has 4 O at 1.76 Å [GeO₄ tetrahedron, angles 104 to 122°]. O has 1 Ge at 1.76 Å and 2 Hf at 2.13 and 2.25 Å. The shortest Hf–Ge distance is 3.42 Å, Hf–Hf 3.57 Å and Ge–Ge 3.57 Å.", "Formation energy: −2.854 eV per atom, from hcp Hf (space group P6_3/mmc), Ge (space group Fd-3m) and O₂ molecules.", "Magnetism: no moments.", "r²SCAN had relaxed the crystal to 10.33 Å³ per atom.", "Band gap (r²SCANh): 6.03 eV, indirect, from Γ to a point near k = (0.57, 0.16, 0.02). The least direct gap is 6.18 eV, at a point near k = (0.6, 0.13, 0.03). On this structure r²SCAN's gap is 5.07 eV, and its least direct gap is 5.21 eV. Here k is in the reciprocal axes of the conventional cell."]}, "run_times": {"this_calculation": ["r²SCAN single point, 4 runs (12 atoms): from 6 s (32 k-points) to 16 s (432 k-points) on 4 vCPUs (Intel Xeon), summing to 40 s.", "r²SCAN relaxation (12 atoms, 75 k-points, 5 steps): 4 s on 16 vCPUs (AMD EPYC).", "r²SCANh relaxation (12 atoms, 32 k-points, 5 steps): 27 s on 16 vCPUs (AMD EPYC).", "r²SCAN single point with band energies, 3 runs (12 atoms, 75 k-points): from 4 s (bands at 19 k-points) to 11 s (bands at 81 k-points) on 4 vCPUs, summing to 20 s.", "r²SCANh single point with band energies (12 atoms, 4×4×4 k-mesh, bands at 2 k-points): 20 s on 16 vCPUs (Intel Xeon).", "Together these used 18 vCPU-minutes."]}}